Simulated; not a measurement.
{"material": "amorphous SiO₂/largely crystalline HfO₂ with an oxide layer of 75% Al and 25% Zr", "family": "dipole layers between amorphous silica and largely crystalline hafnia", "design": {"dopant": "Al", "codopant": "Zr", "share": 25}, "added_cations_1e14_per_cm2": {"Al": 5.44, "Zr": 1.81}, "method": "Learned potentials made this structure. NEP89 quenched the two films, and PET-MAD relaxed them, and then, with every mass set to 25 u, melted the middle of the stack at 5000 K, held it at 3200 K for 4.5 ps, cooled it to 1400 K in 9 ps and then to 100 K, and relaxed it. r²SCAN at 500 eV (PAW, Γ point, dipole correction) then relaxed it for up to 12 steps, towards 0.12 eV/Å. Atoms tagged 0 stayed where the potentials put them, and those tagged 2 moved as one body. The undoped stacks' and crystalline oxides' values were calculated beforehand in the DFT code, with the same PAW files. A threshold shift is the vacuum step of a blank, which is the same stack with a layer of HfO₂, less this stack's.", "check_against_measurements": "This method missed its check: for six elements, differences between mean shifts were 0.32 V off, where 0.25 was allowed and predicting no change gives 0.44. That supports a large change's direction, and not its size. The other quantities are unchecked. Measured with Al alone, in other stacks: +40 mV for each 10¹⁴/cm² (Suarez-Segovia et al., IEEE Electron Device Letters), and +0.12 V for 0.56 nm of its oxide (Zheng et al., IEEE Transactions on Electron Devices, 2022). No measured shift was compared for Zr.", "limits": "There is no silicon channel, gate metal or fixed charge, and the layer was put at the interface by hand. The potentials have no explicit long-range electrostatics. PET-MAD's energies favour large dipoles more than r²SCAN's do, so it probably exaggerates differences between layers. The slab's free faces can set its gap. The melt's height is fixed by an assumed volume for each oxide, which the added thickness mostly repeats.", "note": "This is one small glass. Its step scatters from glass to glass by 0.6 to 1.2 V, depending on the layer, so only the mean of many is a prediction. A state's shares are as the DFT code divides it among the atoms, and another division would give other shares.", "zero_of_the_shifts": "The blank only adds HfO₂ to HfO₂, which should shift nothing, yet its vacuum step lies 0.26 ± 0.05 V from that of the stack with no layer, for an unknown cause. So the zero of these shifts is unsure by about that much, and those from the blank were mostly more negative than the measured ones.", "threshold_shift_of_all_cells_V": {"mean": 0.137, "standard_error": 0.077, "cells": 126, "mean_from_the_stack_with_no_layer": 0.397}, "r2SCAN": {"vacuum_step_hafnia_less_silica_eV": -1.992, "slab_gap_eV": 3.483, "highest_filled_state_shares": {"O": 0.95, "Si": 0.0, "Hf": 0.02, "Al": 0.01, "Zr": 0.01}, "lowest_empty_state_shares": {"O": 0.42, "Si": 0.0, "Hf": 0.57, "Al": 0.01, "Zr": 0.0}, "threshold_shift_V": 0.763, "largest_force_left_eV_per_angstrom": 0.07, "dopants": {"Al": {"effective_coordination_number": 4.15, "oxygen_bond_angstrom": 1.798, "share_of_its_oxygens_on_Si": 0.45, "share_of_its_oxygens_on_Hf": 0.5}, "Zr": {"effective_coordination_number": 4.41, "oxygen_bond_angstrom": 2.0, "share_of_its_oxygens_on_Si": 0.22, "share_of_its_oxygens_on_Hf": 0.67}}, "Si_O_Si_bridges": 43, "oxygens_on_one_Si": 10, "O_O_bonds": 0}, "structure_from_the_learned_potentials": {"cell_angstrom": [10.5, 10.5, 29.0], "elements": "O Si O O Si Si O O O O O Si O Si O Si O O Si O O O O Si Si O Si O Si O Si O O O Si Si O O Si O O O Si O Si O Si Si Si O O O Si Si O O O Si O O O O O O O Si O O O O O O O O O Hf Hf O O O O O O O O Hf O O O O O O O Hf O O O O O O Hf Hf O O O O Hf O Hf Hf O O O Hf Hf O O O O Hf O O O Hf O Hf O O O Hf Hf Hf O Hf O Hf O Hf Hf Hf Hf O O Hf O Al Zr Al O Al O Al O O O O Zr Al O O O O O Al O", "tags": "100000110010011000101101101111001010101110010001001100001110001000001010212211122222122112221212211112211111122111121221112122222222221111221111111111111111111111111", "positions_angstrom": [[8.442, 9.434, 9.887], [5.124, 1.172, 6.488], [5.323, 3.706, 8.826], [8.865, 1.651, 6.19], [7.66, 2.62, 6.709], [10.136, 1.412, 7.16], [7.126, 1.495, 13.175], [3.642, 0.295, 10.706], [8.237, 4.099, 6.457], [4.528, 6.225, 8.832], [0.318, 8.224, 12.655], [8.641, 9.618, 8.317], [7.549, 8.554, 5.466], [3.237, 3.413, 14.159], [3.224, 3.052, 12.53], [0.167, 6.698, 8.852], [8.772, 8.165, 7.615], [3.753, 8.69, 9.292], [2.721, 9.909, 9.656], [9.89, 0.076, 8.039], [9.746, 3.954, 10.479], [4.83, 0.849, 12.789], [0.75, 8.021, 8.055], [9.779, 7.258, 11.886], [3.379, 0.058, 12.278], [2.434, 0.303, 8.351], [7.358, 8.687, 10.828], [8.245, 7.832, 11.85], [2.362, 3.682, 11.284], [3.349, 4.468, 10.28], [5.025, 7.752, 8.876], [9.002, 6.321, 5.647], [6.2, 1.827, 10.583], [10.246, 2.674, 8.189], [8.931, 1.639, 13.473], [6.013, 2.256, 9.022], [6.519, 7.43, 15.325], [3.163, 4.462, 7.428], [10.475, 2.657, 9.801], [1.197, 4.495, 12.081], [6.59, 9.861, 11.632], [3.552, 1.296, 6.107], [1.809, 5.321, 7.126], [1.329, 9.664, 10.424], [9.44, 5.14, 6.675], [1.423, 5.681, 8.679], [2.34, 0.419, 6.741], [10.07, 4.321, 12.039], [8.935, 7.883, 6.007], [7.305, 10.165, 7.593], [1.778, 0.434, 12.646], [9.427, 3.107, 12.936], [4.047, 4.688, 8.82], [1.264, 8.144, 6.506], [5.156, 1.198, 8.125], [0.493, 4.634, 6.406], [6.242, 7.898, 9.964], [6.236, 0.886, 11.868], [9.926, 1.314, 10.426], [9.471, 5.82, 8.153], [0.996, 1.225, 6.336], [10.416, 8.448, 5.602], [9.542, 5.768, 12.511], [2.024, 6.709, 6.26], [6.22, 2.295, 5.997], [6.49, 9.203, 6.545], [7.465, 2.416, 8.313], [5.609, 8.139, 7.4], [10.292, 7.064, 10.352], [2.268, 9.375, 6.219], [1.563, 2.663, 10.287], [5.518, 10.246, 5.81], [4.263, 4.928, 23.484], [2.761, 5.378, 19.447], [6.747, 10.177, 21.717], [8.222, 3.177, 23.104], [8.756, 6.542, 19.524], [10.273, 2.837, 17.531], [9.303, 8.069, 15.521], [1.498, 3.174, 21.718], [4.265, 8.426, 23.481], [6.744, 3.178, 21.721], [9.47, 3.186, 21.516], [4.266, 1.427, 23.481], [3.968, 7.903, 15.59], [5.632, 4.928, 22.011], [4.223, 10.179, 21.524], [7.168, 9.821, 16.744], [9.389, 5.099, 15.503], [1.498, 6.674, 21.72], [1.823, 1.422, 23.531], [9.517, 1.429, 23.47], [7.965, 4.673, 19.644], [0.384, 4.924, 22.003], [8.057, 0.537, 18.916], [7.077, 8.428, 23.532], [1.822, 4.922, 23.533], [10.474, 1.434, 19.915], [1.437, 9.426, 15.09], [3.039, 1.552, 19.537], [3.582, 3.548, 19.548], [0.387, 8.423, 22.001], [4.219, 6.679, 21.526], [4.599, 5.762, 17.522], [5.323, 0.502, 18.757], [1.771, 3.335, 14.803], [8.242, 1.173, 16.88], [3.983, 4.834, 14.372], [6.723, 9.431, 18.679], [0.388, 1.423, 22.0], [7.078, 1.426, 23.531], [5.202, 8.453, 17.694], [9.96, 10.233, 17.313], [9.778, 10.064, 19.349], [4.609, 1.338, 16.958], [1.823, 8.425, 23.532], [2.881, 8.076, 19.224], [6.746, 6.677, 21.722], [1.5, 10.174, 21.715], [4.445, 6.838, 19.211], [5.377, 8.534, 20.021], [4.705, 3.131, 17.935], [9.516, 4.929, 23.477], [9.441, 3.229, 19.305], [9.518, 8.425, 23.472], [8.223, 6.675, 23.105], [4.218, 3.182, 21.526], [9.47, 6.678, 21.516], [7.076, 4.927, 23.534], [2.968, 3.173, 23.11], [8.224, 10.175, 23.102], [5.635, 1.426, 22.01], [9.473, 10.178, 21.516], [2.97, 10.173, 23.107], [7.775, 2.887, 17.992], [8.286, 6.566, 16.201], [0.284, 8.296, 19.855], [6.49, 4.496, 18.08], [2.97, 6.673, 23.11], [5.636, 8.427, 22.009], [3.608, 10.096, 19.361], [0.037, 5.013, 19.797], [1.387, 8.116, 17.138], [1.257, 6.644, 18.575], [4.979, 10.363, 15.339], [0.326, 0.253, 11.446], [0.423, 4.074, 16.1], [1.593, 9.16, 13.381], [5.287, 4.858, 19.872], [2.722, 8.927, 16.275], [8.25, 8.55, 19.605], [5.666, 8.849, 15.985], [9.752, 6.64, 17.849], [9.614, 0.382, 12.772], [1.505, 5.302, 17.111], [3.308, 9.08, 12.897], [4.96, 6.057, 15.605], [5.627, 1.275, 14.467], [6.656, 4.962, 16.119], [3.165, 10.357, 17.323], [7.191, 6.519, 18.14], [6.418, 1.756, 16.034], [4.172, 2.277, 14.947], [0.074, 8.956, 16.225], [9.022, 1.611, 15.069]]}, "structure_after_r2SCAN": {"cell_angstrom": [10.5, 10.5, 29.0], "elements": "O Si O O Si Si O O O O O Si O Si O Si O O Si O O O O Si Si O Si O Si O Si O O O Si Si O O Si O O O Si O Si O Si Si Si O O O Si Si O O O Si O O O O O O O Si O O O O O O O O O Hf Hf O O O O O O O O Hf O O O O O O O Hf O O O O O O Hf Hf O O O O Hf O Hf Hf O O O Hf Hf O O O O Hf O O O Hf O Hf O O O Hf Hf Hf O Hf O Hf O Hf Hf Hf Hf O O Hf O Al Zr Al O Al O Al O O O O Zr Al O O O O O Al O", "tags": "100000110010011000101101101111001010101110010001001100001110001000001010212211122222122112221212211112211111122111121221112122222222221111221111111111111111111111111", "positions_angstrom": [[8.442, 9.426, 9.888], [5.124, 1.172, 6.488], [5.323, 3.706, 8.826], [8.865, 1.651, 6.19], [7.66, 2.62, 6.709], [10.136, 1.412, 7.16], [7.108, 1.457, 13.171], [3.634, 0.299, 10.689], [8.237, 4.099, 6.457], [4.528, 6.225, 8.832], [0.312, 8.166, 12.642], [8.641, 9.618, 8.317], [7.549, 8.554, 5.466], [3.257, 3.352, 14.086], [3.217, 2.967, 12.471], [0.167, 6.698, 8.852], [8.772, 8.165, 7.615], [3.753, 8.69, 9.292], [2.716, 9.9, 9.646], [9.89, 0.076, 8.039], [9.735, 3.921, 10.48], [4.819, 0.795, 12.777], [0.75, 8.021, 8.055], [9.758, 7.22, 11.877], [3.369, 0.024, 12.25], [2.434, 0.303, 8.351], [7.356, 8.673, 10.818], [8.227, 7.8, 11.84], [2.354, 3.648, 11.255], [3.338, 4.464, 10.274], [5.025, 7.752, 8.876], [9.002, 6.321, 5.647], [6.194, 1.816, 10.582], [10.246, 2.674, 8.189], [8.902, 1.594, 13.458], [6.013, 2.256, 9.022], [6.488, 7.338, 15.252], [3.163, 4.462, 7.428], [10.471, 2.635, 9.796], [1.187, 4.442, 12.076], [6.581, 9.845, 11.621], [3.552, 1.296, 6.107], [1.809, 5.321, 7.126], [1.326, 9.652, 10.418], [9.44, 5.14, 6.675], [1.423, 5.681, 8.679], [2.34, 0.419, 6.741], [10.056, 4.275, 12.039], [8.935, 7.883, 6.007], [7.305, 10.165, 7.593], [1.775, 0.391, 12.641], [9.406, 3.068, 12.942], [4.047, 4.688, 8.82], [1.264, 8.144, 6.506], [5.156, 1.198, 8.125], [0.493, 4.634, 6.406], [6.239, 7.887, 9.959], [6.228, 0.864, 11.863], [9.93, 1.29, 10.415], [9.471, 5.82, 8.153], [0.996, 1.225, 6.336], [10.416, 8.448, 5.602], [9.529, 5.727, 12.489], [2.024, 6.709, 6.26], [6.22, 2.295, 5.997], [6.49, 9.203, 6.545], [7.465, 2.416, 8.313], [5.609, 8.139, 7.4], [10.273, 7.052, 10.344], [2.268, 9.375, 6.219], [1.562, 2.645, 10.248], [5.518, 10.246, 5.81], [4.254, 4.862, 23.411], [2.787, 5.258, 19.334], [6.738, 10.111, 21.644], [8.213, 3.112, 23.03], [8.751, 6.46, 19.469], [10.74, 3.143, 17.64], [9.307, 8.043, 15.429], [1.488, 3.108, 21.645], [4.256, 8.36, 23.408], [6.735, 3.112, 21.648], [9.46, 3.12, 21.443], [4.256, 1.361, 23.408], [3.919, 7.766, 15.506], [5.623, 4.862, 21.938], [4.213, 10.113, 21.451], [7.117, 9.596, 16.62], [9.429, 5.111, 15.411], [1.488, 6.608, 21.647], [1.814, 1.356, 23.458], [9.508, 1.363, 23.397], [8.009, 4.574, 19.499], [0.375, 4.859, 21.93], [7.969, 0.346, 18.807], [7.068, 8.362, 23.459], [1.813, 4.856, 23.46], [10.435, 1.355, 19.818], [1.443, 9.344, 15.032], [3.176, 1.463, 19.318], [3.646, 3.455, 19.452], [0.378, 8.357, 21.927], [4.21, 6.614, 21.452], [4.659, 5.573, 17.436], [5.361, 0.294, 18.6], [1.792, 3.364, 14.732], [8.127, 0.97, 16.781], [4.058, 4.746, 14.241], [6.729, 9.183, 18.553], [0.378, 1.358, 21.927], [7.069, 1.36, 23.458], [5.08, 8.318, 17.618], [9.903, 10.196, 17.226], [9.727, 9.987, 19.282], [4.511, 1.223, 16.97], [1.814, 8.359, 23.458], [2.901, 7.924, 19.157], [6.737, 6.611, 21.648], [1.491, 10.109, 21.642], [4.493, 6.683, 19.096], [5.355, 8.444, 19.94], [4.88, 3.009, 17.92], [9.507, 4.864, 23.404], [9.569, 3.192, 19.192], [9.508, 8.36, 23.399], [8.214, 6.61, 23.031], [4.208, 3.117, 21.453], [9.461, 6.612, 21.442], [7.066, 4.861, 23.461], [2.959, 3.107, 23.037], [8.214, 10.11, 23.028], [5.625, 1.361, 21.936], [9.464, 10.112, 21.442], [2.96, 10.107, 23.034], [8.014, 2.771, 17.83], [8.311, 6.545, 16.13], [0.29, 8.258, 19.786], [6.564, 4.364, 17.983], [2.96, 6.607, 23.037], [5.626, 8.362, 21.936], [3.678, 9.886, 19.262], [0.066, 5.047, 19.762], [1.319, 8.143, 17.144], [1.278, 6.611, 18.544], [4.892, 10.272, 15.328], [0.323, 0.233, 11.439], [0.563, 4.249, 16.038], [1.609, 9.089, 13.327], [5.332, 4.773, 19.806], [2.692, 8.805, 16.226], [8.261, 8.455, 19.603], [5.573, 8.729, 15.898], [9.726, 6.557, 17.777], [9.592, 0.35, 12.741], [1.684, 5.553, 16.899], [3.312, 9.026, 12.821], [4.983, 5.946, 15.529], [5.558, 1.186, 14.465], [6.745, 4.898, 16.077], [3.102, 10.221, 17.289], [7.112, 6.533, 18.157], [6.348, 1.621, 16.02], [4.128, 2.209, 14.914], [0.063, 8.934, 16.153], [8.986, 1.514, 15.052]]}, "run_times": ["melt and quench of 2 cells with the learned potential PET-MAD, 64 runs (165 atoms): 2,112 to 6,407 s each on 4 vCPUs (AMD EPYC, Intel Xeon).", "r²SCAN relaxation, 128 runs (165 atoms): 99 to 1,020 s each on 16 vCPUs (AMD EPYC, Intel Xeon).", "HSE06 single point, 3 runs (165 atoms): 383 to 416 s each on 16 vCPUs (AMD EPYC)."]}